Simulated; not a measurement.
{"series": "SiH(CH3)3* → SiH(CH3)2* + CH3*, on the clean faces of conductors", "what_changes": "the face", "about": "These values are gathered from the members' own records, and the series may have further members that aren't given here. A pair of members is compared in the methods that have both. The methods disagree on it if two put it in opposite orders, each by more than any stated margin, and it's otherwise too close to tell if one is within that margin. Signs are counted likewise. A percentage is null where the mean size is within the margin. Agreement between methods doesn't show that they're right.", "quantities": [{"quantity": "the reaction's energy, in eV", "methods_and_checks": ["Plane-wave PAW DFT. rev-vdW-DF2 made the structures and vibrations, from starts that learned potentials proposed, and r²SCAN+rVV10, optB88-vdW and RPBE are single points on those structures. optB88-vdW is close kin to rev-vdW-DF2, so their agreement shows little, and RPBE has no dispersion, so it binds large fragments too weakly. A star marks what is adsorbed. Each fragment is alone in its cell on a clean face, where a film that grows is crowded and rough. Energies are electronic, with no zero-point energy unless they say so. Against 9 binding energies of H, O and small molecules on Ru, Rh and Ir, derived from measurements, the mean absolute error was 0.33 eV (29% of the mean size) in rev-vdW-DF2, 0.49 (43%) in r²SCAN+rVV10, 0.33 (29%) in optB88-vdW and 0.29 (25%) in RPBE. In rev-vdW-DF2, all of them were too strong. RPBE's error is mostly that of NH₃ and two alkanes, which it binds too weakly or not at all. In rev-vdW-DF2, 7 differences between them of over 0.2 eV (0.61 on average) were 25% off, and 100% had the right sign. So rev-vdW-DF2 missed our pass mark (0.2 eV and 25%, with differences under 50% off and 85% right in sign). Trends between faces are barely tested. No measured case had a halogen, a precursor or a large ligand, or was on Mo or a compound."], "members": [{"member": "Co(0001)", "note": "SiH(CH3)3* is taken as it lands from the gas, with no full bond from its Si to the slab. A form with one may be much lower, and may be the one in which it lands on another face.", "rev-vdW-DF2": -1.09, "r²SCAN+rVV10": -1.17, "optB88-vdW": -0.81, "RPBE": -0.32}, {"member": "Cu(111)", "note": "SiH(CH3)3* is taken as it lands from the gas, with no full bond from its Si to the slab. A form with one may be much lower, and may be the one in which it lands on another face.", "rev-vdW-DF2": 0.53, "r²SCAN+rVV10": 0.23, "optB88-vdW": 0.69, "RPBE": 0.96}, {"member": "Ir(111)", "note": "SiH(CH3)3* is taken as it lands from the gas, with no full bond from its Si to the slab. A form with one may be much lower, and may be the one in which it lands on another face.", "rev-vdW-DF2": -0.86, "r²SCAN+rVV10": -1.01, "optB88-vdW": -0.8, "RPBE": -0.48}, {"member": "Mo(110)", "note": "SiH(CH3)3* is taken as it lands from the gas, with no full bond from its Si to the slab. A form with one may be much lower, and may be the one in which it lands on another face.", "rev-vdW-DF2": -1.74, "r²SCAN+rVV10": -1.91, "optB88-vdW": -1.51, "RPBE": -1.32}, {"member": "Ni(111)", "note": "SiH(CH3)3* is taken as it lands from the gas, with no full bond from its Si to the slab. A form with one may be much lower, and may be the one in which it lands on another face.", "rev-vdW-DF2": -1.08, "r²SCAN+rVV10": -1.22, "optB88-vdW": -0.81, "RPBE": -0.37}, {"member": "Pt(111)", "note": "SiH(CH3)3* is taken as it lands from the gas, with no full bond from its Si to the slab. A form with one may be much lower, and may be the one in which it lands on another face.", "rev-vdW-DF2": -1.01, "r²SCAN+rVV10": -1.19, "optB88-vdW": -0.97, "RPBE": -0.69}, {"member": "Ru(0001)", "note": "SiH(CH3)3* is taken as it lands from the gas, with no full bond from its Si to the slab. A form with one may be much lower, and may be the one in which it lands on another face.", "rev-vdW-DF2": -1.88, "r²SCAN+rVV10": -2.16, "optB88-vdW": -1.54, "RPBE": -1.18}], "agreement": {"margin": 0.05, "all methods but RPBE": {"on_each_member's_sign": {"agree": 7, "disagree": 0}, "on_each_pair's_order": {"agree": 15, "disagree": 2, "too_close_to_tell": 4}}, "all methods": {"on_each_member's_sign": {"agree": 7, "disagree": 0}, "on_each_pair's_order": {"agree": 15, "disagree": 5, "too_close_to_tell": 1}}, "r²SCAN+rVV10 against rev-vdW-DF2": {"on_each_member's_sign": {"agree": 7, "disagree": 0}, "on_each_pair's_order": {"agree": 18, "disagree": 0, "too_close_to_tell": 3}, "mean_difference": -0.186, "mean_absolute_difference_as_percent_of_the_mean_size": 15.9, "mean_absolute_difference_in_changes_between_members_as_percent_of_their_mean_size": 10.7}, "optB88-vdW against rev-vdW-DF2": {"on_each_member's_sign": {"agree": 7, "disagree": 0}, "on_each_pair's_order": {"agree": 15, "disagree": 2, "too_close_to_tell": 4}, "mean_difference": 0.197, "mean_absolute_difference_as_percent_of_the_mean_size": 16.8, "mean_absolute_difference_in_changes_between_members_as_percent_of_their_mean_size": 16.0}, "RPBE against rev-vdW-DF2": {"on_each_member's_sign": {"agree": 7, "disagree": 0}, "on_each_pair's_order": {"agree": 15, "disagree": 5, "too_close_to_tell": 1}, "mean_difference": 0.533, "mean_absolute_difference_as_percent_of_the_mean_size": 45.5, "mean_absolute_difference_in_changes_between_members_as_percent_of_their_mean_size": 25.2}}}, {"quantity": "the barrier, as the rise from the reactants to the highest of them, the top and the products, in eV", "methods_and_checks": ["Plane-wave PAW DFT. rev-vdW-DF2 made the structures and vibrations, from starts that learned potentials proposed, and r²SCAN+rVV10, optB88-vdW and RPBE are single points on those structures. optB88-vdW is close kin to rev-vdW-DF2, so their agreement shows little, and RPBE has no dispersion, so it binds large fragments too weakly. A star marks what is adsorbed. Each fragment is alone in its cell on a clean face, where a film that grows is crowded and rough. Energies are electronic, with no zero-point energy unless they say so. Against 15 barriers of small molecules on Ru, Rh, Ir and NiAl, derived from measurements (three are those of functionals that match molecular beams, one of them RPBE), the mean absolute error was 0.41 eV (46% of the mean size) in rev-vdW-DF2, 0.50 (55%) in r²SCAN+rVV10, 0.35 (39%) in optB88-vdW and 0.16 (18%) in RPBE. On average rev-vdW-DF2 put the 7 from the gas 0.56 eV (77%) too low, the 5 splittings on the surface 0.29 eV (31%) too low and the 3 recombinations 0.28 eV (22%) too high. In rev-vdW-DF2, 29 differences between them of over 0.2 eV (0.87 on average) were 58% off, and 86% had the right sign. So rev-vdW-DF2 missed our pass mark (0.2 eV and 25%, with differences under 50% off and 85% right in sign). RPBE met it. Trends between faces are barely tested. No measured case had a halogen, a precursor or a large ligand, or was on Mo or a silicide."], "members": [{"member": "Co(0001)", "note": "SiH(CH3)3* is taken as it lands from the gas, with no full bond from its Si to the slab. A form with one may be much lower, and may be the one in which it lands on another face. On PET-MAD the molecule broke as it landed in 44 of 112 tries, so it probably also has a faster way to split than this one.", "rev-vdW-DF2": 1.27, "r²SCAN+rVV10": 1.17, "optB88-vdW": 1.47, "RPBE": 2.08}, {"member": "Cu(111)", "note": "On the lowest proposed path DFT couldn't converge this step's saddle, so the barrier is only an estimate, which may be too high or too low. SiH(CH3)3* is taken as it lands from the gas, with no full bond from its Si to the slab. A form with one may be much lower, and may be the one in which it lands on another face. ", "rev-vdW-DF2": 1.16, "r²SCAN+rVV10": 0.94, "optB88-vdW": 1.3, "RPBE": 1.68}, {"member": "Ir(111)", "note": "SiH(CH3)3* is taken as it lands from the gas, with no full bond from its Si to the slab. A form with one may be much lower, and may be the one in which it lands on another face. On PET-MAD the molecule broke as it landed in 38 of 112 tries, so it probably also has a faster way to split than this one.", "rev-vdW-DF2": 0.99, "r²SCAN+rVV10": 1.01, "optB88-vdW": 1.06, "RPBE": 1.37}, {"member": "Mo(110)", "note": "SiH(CH3)3* is taken as it lands from the gas, with no full bond from its Si to the slab. A form with one may be much lower, and may be the one in which it lands on another face. On PET-MAD the molecule broke as it landed in 35 of 112 tries, so it probably also has a faster way to split than this one.", "rev-vdW-DF2": 0.67, "r²SCAN+rVV10": 0.61, "optB88-vdW": 0.88, "RPBE": 1.19}, {"member": "Ni(111)", "note": "SiH(CH3)3* is taken as it lands from the gas, with no full bond from its Si to the slab. A form with one may be much lower, and may be the one in which it lands on another face. On PET-MAD the molecule broke as it landed in 40 of 112 tries, so it probably also has a faster way to split than this one.", "rev-vdW-DF2": 1.2, "r²SCAN+rVV10": 1.19, "optB88-vdW": 1.34, "RPBE": 1.84}, {"member": "Pt(111)", "note": "SiH(CH3)3* is taken as it lands from the gas, with no full bond from its Si to the slab. A form with one may be much lower, and may be the one in which it lands on another face. On PET-MAD the molecule broke as it landed in 36 of 112 tries, so it probably also has a faster way to split than this one.", "rev-vdW-DF2": 0.92, "r²SCAN+rVV10": 0.9, "optB88-vdW": 0.99, "RPBE": 1.29}, {"member": "Ru(0001)", "note": "SiH(CH3)3* is taken as it lands from the gas, with no full bond from its Si to the slab. A form with one may be much lower, and may be the one in which it lands on another face. On PET-MAD the molecule broke as it landed in 32 of 112 tries, so it probably also has a faster way to split than this one.", "r²SCAN+rVV10": 0.55, "optB88-vdW": 1.02, "RPBE": 1.54}]}]}